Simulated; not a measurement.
{"formula": "YSc4Ir5", "space_group": "P4/mmm", "property": "relaxed structure and formation energy", "method": {"name": "r²SCAN", "program": "our DFT code", "known_error": "On alloys and other crystals with few anions or none in our tests, it missed measured formation enthalpies by 0.05 eV per atom and volumes by 1.5% on average. Its competing phases and elements may have used any of our builds. Put on one zero, their energies agreed within 0.13 meV per atom in nine of ten, but about one magnetic run in fifty ended in another state."}, "notes": ["A learned potential took the relaxation's first steps, and DFT finished it. No distortion of lower symmetry was looked for, except any that an order of spins or orbitals brings, so the crystal may be unstable against one.", "The values with spin–orbit coupling rest on a further run, with no atom moved. All the others leave it out. In our tests on six compounds, our DFT code and VASP differed by 0.01 eV per atom on average in the coupling's effect on the formation energy.", "The hull is built from a list of measured and predicted phases of these elements, in the same method. Most of those were relaxed by a learned potential and then loosely by DFT, which in a few left the potential's cell as it was.", "In our tests the cohesive energies of 22 transition metals missed by 0.4 eV per atom on average, and a compound carries its elements' errors in proportion.", "The states at the Fermi level are averaged over about 0.1 eV.", "A label such as Sc1 counts that element's sites, in the structure's order.", "The formation energy is relative to hcp Y (ferromagnetic in r²SCAN, unlike the real metal; the moments lower that metal by about 40 meV per Y atom), hcp Sc (ferromagnetic in r²SCAN, unlike the real metal; the moments lower that metal by about 40 meV per Sc atom) and fcc Ir.", "Our list of phases has no other structure of this formula, so none was compared."], "values": {"formation_energy_eV_per_atom": -1.053, "energy_above_hull_meV_per_atom": 17, "cohesive_energy_eV_per_atom": 6.64, "band_gap_eV": 0.0, "states_at_fermi_level_per_eV_per_atom": 0.31, "unenhanced_sommerfeld_coefficient_mJ_per_K2_per_mol_of_atoms": 0.72, "density_g_per_cm3": 11.86, "volume_Å3_per_atom": 17.21, "magnetic_order": "none", "formation_energy_with_spin_orbit_eV_per_atom": -1.033, "band_gap_with_spin_orbit_eV": 0.0, "states_at_fermi_level_with_spin_orbit_per_eV_per_atom": 0.3, "dimensions_of_bonding": 3, "is_polar": false, "nearest_neighbours_Å": {"Sc–Ir": 2.76, "Y–Ir": 2.96}, "neighbours": {"Y": "8 Ir at 2.96 Å, 4 Y at 3.22 Å and 2 Sc at 3.46 Å", "Sc1": "8 Ir (4 at 2.76 and 4 at 2.81 Å), 5 Sc (4 at 3.22 and 1 at 3.25 Å) and 1 Y at 3.46 Å", "Sc2": "8 Ir (4 at 2.78 and 4 at 2.79 Å) and 6 Sc (4 at 3.22, 1 at 3.24 and 1 at 3.25 Å)", "Ir1": "8 Sc at 2.79 Å and 6 Ir at 3.22 Å", "Ir2": "4 Sc at 2.76 Å, 4 Y at 2.96 Å and 5 Ir (1 at 3.21 and 4 at 3.22 Å)", "Ir3": "8 Sc (4 at 2.78 and 4 at 2.81 Å) and 6 Ir (1 at 3.21 and 5 at 3.22 Å)"}, "lowest_mixture_of_other_formulas": [{"formula": "ScIr", "space_group": "Pm-3m", "share_of_atoms": 0.8, "formation_energy_eV_per_atom": -1.122, "structure_is_from": "the Materials Project"}, {"formula": "Y4Ir3", "space_group": "R-3m", "share_of_atoms": 0.14, "formation_energy_eV_per_atom": -0.859, "structure_is_from": "Alexandria"}, {"formula": "YIr2", "space_group": "Fd-3m", "share_of_atoms": 0.06, "formation_energy_eV_per_atom": -0.872, "structure_is_from": "the Materials Project"}], "energy_above_that_mixture_meV_per_atom": 17}, "structure": {"cell": {"a": 3.216, "c": 16.646}, "sites": [["Y", "1a", 0, 0, 0], ["Sc", "2g", 0, 0, 0.2076], ["Sc", "2g", 0, 0, 0.4026], ["Ir", "1d", 0.5, 0.5, 0.5], ["Ir", "2h", 0.5, 0.5, 0.1138], ["Ir", "2h", 0.5, 0.5, 0.3065]], "relaxed_in": "r²SCAN", "before_relaxation": {"source": "a calculated one from the Alexandria database", "space_group": "P4/mmm", "cell": {"a": 3.189, "c": 17.163}, "sites": [["Y", "1a", 0, 0, 0], ["Sc", "2g", 0, 0, 0.2076], ["Sc", "2g", 0, 0, 0.4026], ["Ir", "1d", 0.5, 0.5, 0.5], ["Ir", "2h", 0.5, 0.5, 0.1136], ["Ir", "2h", 0.5, 0.5, 0.3064]]}}, "notes_on_the_results": {"notes": ["The relaxed crystal is itself among the listed phases, one from Alexandria.", "No lower state came from starting with parallel spins. The first, coarse run had moments, which died in the relaxation."]}, "run_times": {"relaxation_and_ground_state": ["The learned potential PET-MAD, first guess at the structure, which DFT may not use (10 atoms): 16 s on 4 vCPUs (Intel Xeon).", "Our DFT code, r²SCAN single point, 5 runs (10 atoms): from 11 s (50 k-points, spin-polarised) to 29 s (484 k-points) on 4 vCPUs (Intel Xeon), summing to 86 s.", "Our DFT code, r²SCAN relaxation, 3 runs (10 atoms): from 12 s (484 k-points, 4 steps) to 16 s (256 k-points, spin-polarised, 5 steps) on 16 vCPUs (Intel Xeon), summing to 44 s.", "Our DFT code, r²SCAN single point with band energies, 2 runs (10 atoms, 288 k-points): 11 s (bands at 145 k-points) and 19 s (bands at 432 k-points) on 16 vCPUs (Intel Xeon).", "Our DFT code, r²SCAN single point with band energies, 2 runs (10 atoms, 288 k-points): 10 s (bands at 14 k-points) and 18 s (bands at 48 k-points) on 4 vCPUs (Intel Xeon).", "Our DFT code, r²SCAN single point with density of states (10 atoms, 100 k-points, 800-point k-mesh for the density of states): 25 s on 4 vCPUs (Intel Xeon).", "Our DFT code, r²SCAN+SOC single point with density of states (10 atoms, 100 k-points, 800-point k-mesh for the density of states): 19 s on 16 vCPUs (Intel Xeon).", "Together these used 35 vCPU-minutes."]}}